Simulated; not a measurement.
{"formula": "SrLaAg2", "space_group": "Fm-3m", "property": "relaxed structure and formation energy", "method": {"name": "r²SCAN", "program": "dft", "known_error": "On alloys and other crystals with few anions or none in our tests, it missed measured formation enthalpies by 0.05 eV per atom and volumes by 1.5% on average. Its competing phases and elements may have used any of our builds. Put on one zero, their energies agreed within 0.13 meV per atom in nine of ten, but about one magnetic run in fifty ended in another state."}, "notes": ["A learned potential took the relaxation's first steps, and DFT finished it. No distortion of lower symmetry was looked for, except any that an order of spins or orbitals brings, so the crystal may be unstable against one.", "The hull is built from a list of measured and predicted phases of these elements, in the same method. Most of those were relaxed by a learned potential and then loosely by DFT, which in a few left the potential's cell as it was.", "In our tests the cohesive energies of 22 transition metals missed by 0.4 eV per atom on average, and a compound carries its elements' errors in proportion.", "The states at the Fermi level are averaged over about 0.1 eV.", "The formation energy is relative to fcc Sr (ferromagnetic in r²SCAN, unlike the real metal; the moments lower that metal by about 8 meV per Sr atom), double hcp La and fcc Ag."], "values": {"formation_energy_eV_per_atom": -0.245, "energy_above_hull_meV_per_atom": 34, "cohesive_energy_eV_per_atom": 3.11, "band_gap_eV": 0.0, "states_at_fermi_level_per_eV_per_atom": 0.8, "unenhanced_sommerfeld_coefficient_mJ_per_K2_per_mol_of_atoms": 1.88, "density_g_per_cm3": 6.5, "volume_Å3_per_atom": 28.23, "magnetic_order": "none", "dimensions_of_bonding": 3, "is_polar": false, "nearest_neighbours_Å": {"La–Ag": 3.32, "Sr–Ag": 3.32}, "neighbours": {"Sr": "8 Ag at 3.32 Å and 6 La at 3.84 Å", "La": "8 Ag at 3.32 Å and 6 Sr at 3.84 Å", "Ag": "4 La at 3.32 Å and 4 Sr at 3.32 Å"}, "shortest_distances_of_other_pairs_Å": {"Ag–Ag": 3.84}, "lowest_mixture_of_other_formulas": [{"formula": "LaAg", "space_group": "Pnma", "share_of_atoms": 0.5, "formation_energy_eV_per_atom": -0.268, "structure_is_by_analogy": true}, {"formula": "SrAg", "space_group": "Pnma", "share_of_atoms": 0.5, "formation_energy_eV_per_atom": -0.29, "structure_is_from": "the Materials Project"}], "energy_above_that_mixture_meV_per_atom": 34}, "structure": {"cell": {"a": 7.673}, "sites": [["Sr", "4a", 0, 0, 0], ["La", "4b", 0.5, 0.5, 0.5], ["Ag", "8c", 0.25, 0.25, 0.25]], "relaxed_in": "r²SCAN", "before_relaxation": {"source": "a calculated one from the Alexandria database", "space_group": "Fm-3m", "cell": {"a": 7.716}, "sites": [["Sr", "4a", 0, 0, 0], ["La", "4b", 0.5, 0.5, 0.5], ["Ag", "8c", 0.25, 0.25, 0.25]]}}, "notes_on_the_results": {"notes": ["Another structure of this formula, one from Alexandria in space group P4/mmm, lies 13 meV per atom below the crystal. That structure has a formation energy of −0.258 eV per atom and 28.8 Å³ per atom, and is listed with 4 atoms in its primitive cell. On its own mesh of k-points, that structure's gap is zero in r²SCAN.", "The relaxed crystal is itself among the listed phases, one built by analogy with a form of CaLaAg₂.", "No lower state came from starting with parallel or opposed spins."]}, "run_times": {"relaxation_and_ground_state": ["The learned potential PET-MAD, first guess at the structure, which DFT may not use (4 atoms): 12 s on 4 vCPUs (AMD EPYC).", "r²SCAN single point, 9 runs: from 3 s (4 atoms, 7×7×7 k-mesh, light settings) to 34 s (8 atoms, 256 k-points, spin-polarised, light settings) on 4 vCPUs, summing to 88 s.", "r²SCAN relaxation, 2 runs (4 atoms): 3 s (7×7×7 k-mesh, 4 steps) and 14 s (12×12×12 k-mesh, 5 steps) on 4 vCPUs.", "r²SCAN single point with band energies (4 atoms, 432 k-points, bands at 72 k-points): 5 s on 4 vCPUs (AMD EPYC).", "Together these used 8.1 vCPU-minutes."]}}